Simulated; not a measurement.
{"title": "A matched pair for the selective deposition of Al: AlH₃(NMe₃), with no inhibitor, on TiN(100) and on SiO₂", "precursor": "AlH₃(NMe₃) [trihydrido(trimethylamine)aluminium]", "co-reactant": "H₂ [hydrogen]", "series": ["Selective deposition: each precursor, with no inhibitor, on two surfaces. The first is bare TiN(100), and the second is amorphous SiO₂ with 4.1 OH per nm²"], "method": "Plane-wave PAW DFT, on periodic slabs. Learned potentials quenched any glass and proposed the poses and paths, and r²SCAN+rVV10 refined the lowest, so it gives the structures, bond lengths and charges. The other functionals' energies are single points on those structures, with hybrids only where the slab has a gap. A lower pose or path may exist, and only a few sorts of first reaction were searched.", "known_errors": "Such calculations failed our test of whether they predict a measured selectivity. A kinetic rule, which we fixed beforehand, turned their energies into a call of growth on one surface, on the other, or with no selectivity. It was right for 22 of 50 published cases (44%), where always saying “no selectivity” is right for 25. Of the 25 selective cases it got 6 and had 3 backwards, and it called 9 of the other 25 selective. Where all the functionals agreed it was right for 19 of 38. On 24 further cases it got 11, as does that same guess. This tests the slabs, the energies and that rule together, and says nothing of any one energy's accuracy. The simpler comparisons of rates that are given here weren't tested themselves, and neither they nor the methods' agreement should be read as a forecast of whether or where a film grows. Each surface is one small, ideal patch, which is taken to stay as it is. A rate is that of the most reactive site that was found, however scarce, so a face with few such sites can seem as reactive as one with many. Steps, grain boundaries, dirt, later reactions, the precursor's decomposition in the gas and the growth of nuclei are left out, so a ratio of first steps' rates isn't a film's selectivity. This method's transition states missed our check against measurements: r²SCAN+rVV10 put 18 of 19, mostly of small molecules on silicon and metals, lower against the gas than experiments do, and was off by 0.38 eV on average (76% of their mean size, or 3.7 decades in a rate at 250 °C), and rev-vdW-DF2 by 0.30 eV (59%). A second check judged r²SCAN+rVV10's mean errors by pass marks that we fixed beforehand. Its measurements are mostly of small molecules, and its desorptions mostly of weakly bound ones, near 200 K. The 55 free-energy barriers to desorption from metals were 22% off, mostly too high, which passes, but is no better than guessing one value for all (rev-vdW-DF2 was 30% off, mostly too low, and misses). Without Au and Ag r²SCAN+rVV10's error is 32%, which would miss. The 31 on bare oxides and graphite were 18% off, which passes (rev-vdW-DF2 was 29% off, and misses). The 20 prefactors of desorption were 1.5 decades off, mostly too high, which only just passes, but is no better than guessing one value for all. The 16 free-energy barriers to a first reaction on metals were 26% off, mostly too low, which misses (rev-vdW-DF2 was 26% off, mostly too low, and misses). The 14 free-energy barriers to a layer's decomposition on metals were 51% off, mostly too high, which misses, and is no better than guessing one value for all (rev-vdW-DF2 was 50% off, and misses). The worst was four times too high, in a perfect layer that left its fragments no free site, and 3 more layers gave no value. The 10 chances that a precursor reacts at a collision were 4.2 decades off, too high in 8, which misses, and is no better than guessing one value for all (rev-vdW-DF2 was 4.0 decades off, too high in 8, and misses). About half of those references are our estimates from the dose that saturates a face, whereas the calculation is for its best site. The 12 chances that H₂ or CH₄ reacts at a collision with a metal were 1.6 decades off, too high in 12, which passes (rev-vdW-DF2 was 1.0 decades off, too high in 10, and passes). The 43 full layers' densities were 27% off, which misses. On metals the outcome was right for 42 of 43 molecules that react on heating, and 18 of 27 that leave whole, which misses. Another 5 of its slowest cases hadn't ended. No rate was checked for a precursor of Mo, Ru or Hf, on a native oxide, or for any precursor on a layer. The SiO₂ slab isn't in its lowest form. The values here count from the slab as it was prepared, unless they say otherwise.", "definitions": "Energies are electronic ones, in eV, with no zero-point term. A binding energy, a top and a reaction energy count from the surface and the molecule apart, and are negative where they lie lower. A reaction's top is its highest saddle, or what stands in for one, and its products may lie higher still. Its barrier is that top above the whole molecule's bound state, as it's given. No barrier was searched between that state and the gas or a path's start, so the desorption barrier is taken as the binding's size. A reaction's values are those of the site where its path was followed, and its product may lie lower at another. A table of the fastest reaction's rates takes each method's own fastest at each temperature. A star marks what is bound to the surface, and ·H a molecule or ligand that has taken up a hydrogen.", "rates": {"about": "Rates are by transition-state theory, from each named method's energies on r²SCAN+rVV10's structures, with a value for each temperature. The spread is the range of the methods' logarithms. rev-vdW-DF2 and optB88-vdW are close kin, so their agreement shows little. Gases are ideal, with their translation, rigid rotation, symmetry number and spin. Calculated vibrations are r²SCAN+rVV10's harmonic ones, of the whole molecule and of the surface's light atoms that it engages. A small imaginary one counts as real, and any under 50 cm⁻¹ is raised to that. Estimated vibrations come from a rule of ours, which turns a gas's rigid motions into soft vibrations and is fitted to calculated ones, so their prefactors are only typical ones. On 919 calculated states, most of them outside that fit, it misses the free energy's thermal part by 12% on average (about 13-fold in a rate at 280 °C), and by far more with bulky ligands, so it's shifted to match a like calculated state where there is one. Every site is taken to cover 0.2 nm², to match the calculated one, to ignore its neighbours and to trap each molecule that strikes it while it's empty. Desorption follows from that by detailed balance. “At once” marks a constant over kT/h, about 10¹³ s⁻¹, where this theory fails and no spread is given. A reaction's rate is how fast an unreacted site is converted for good, if that were its only reaction. A product can fall back until its by-product leaves, or until a further step uses it up, which is assumed to take a second. Only the time that a site spends unreacted is counted, so a rate can exceed that step's. An H atom that splits off an arriving molecule on a metal is assumed not to return. The rate includes the wait for a molecule, so it can't exceed the collisions, and methods that all reach that limit may still differ on the barrier. Tunnelling, other conformers and a weakly bound molecule's free gliding are left out, so the spread isn't the whole error. These are single steps on an ideal face, and not rates of growth.", "celsius": [150, 250, 350], "pressures_Pa": {"precursor": 10, "co-reactant": 100}}, "surfaces": {"TiN(100)": {"is": "bare TiN(100)", "work_function_eV": {"r²SCAN+rVV10": 2.79}}, "SiO₂": {"is": "amorphous SiO₂ with 4.1 OH per nm²", "note": "This is one patch of 1.5 nm² of one glass, whose sites differ from each other and from other patches'. It has strained small rings, and hollows about 5 Å deep.", "slab's_band_edges_from_the_vacuum_eV": {"r²SCAN+rVV10": {"highest_filled": -8.15, "lowest_empty": -1.93}, "HSE06-D3(BJ)": {"highest_filled": -9.09, "lowest_empty": -1.75}}}}, "precursor_on_the_clean_surfaces": {"TiN(100)": {"cell": "1.16 nm², 104 atoms before the gas, 3×3 k-points and 510 eV", "doubts": ["Some of these results are doubtful; see the notes after them."], "whole_molecule": {"held_by": "1 bond between its Al and the face's N and 2 bonds between its H and the face's Ti", "shortest_distances_Å": {"its Al to the face's N": 1.99, "its H to the face's Ti": 1.93}, "its_most_stretched_bond": "Al–N, by 5%", "bader_charge_of_the_bound_molecule_e": 0.13, "binding_energy_eV": {"r²SCAN+rVV10": -2.12, "rev-vdW-DF2": -1.87, "optB88-vdW": -1.94, "spread": "0.25 eV (12%)"}, "vibrations": "calculated", "desorption": {"log10_prefactor_per_second_at_250_C": 17.8, "log10_rate_constant_per_second": {"r²SCAN+rVV10": [-6.0, -1.4, 1.7], "rev-vdW-DF2": [-2.9, 1.1, 3.7], "optB88-vdW": [-3.8, 0.3, 3.1], "spread": [3.1, 2.5, 2.0]}}}, "fastest_reaction_by_r²SCAN+rVV10_at_250_C": {"equation": "AlH₃(NMe₃) → AlH₃* + NMe₃*, and then C₃H₉N leaves to the gas", "doubts": ["Some of these results are doubtful; see the notes after them."], "sort": "scission of its Al–NMe₃ bond", "lengths_at_its_top_Å": {"Al–N, parting": 3.69}, "barrier_eV": {"r²SCAN+rVV10": 0.63, "rev-vdW-DF2": 0.57, "optB88-vdW": 0.53, "spread": "0.10 eV (16%)"}, "top_eV": {"r²SCAN+rVV10": -1.49, "rev-vdW-DF2": -1.3, "optB88-vdW": -1.41, "spread": "0.19 eV (13%)"}, "reaction_energy_with_the_by_product_in_the_gas_eV": {"r²SCAN+rVV10": -1.14, "rev-vdW-DF2": -0.99, "optB88-vdW": -1.0, "spread": "0.15 eV (13%)"}, "desorption_barrier_of_the_by_product_eV": {"r²SCAN+rVV10": 1.22, "rev-vdW-DF2": 1.06, "optB88-vdW": 1.19, "spread": "0.16 eV (13%)"}, "vibrations": "calculated", "log10_prefactor_per_second_at_250_C": 13.9, "notes_on_the_results": {"doubts": ["Another proposed path, which might be lower, came to nothing in DFT.", "Its saddle is very loose, or another motion's.", "Its by-product was taken away and the rest relaxed. A short scan of any bond that held it met nothing harder than the reaction itself, but no saddle was searched for, so the rate is an upper limit."]}}, "log10_rate_of_the_fastest_reaction_per_site_per_second": {"r²SCAN+rVV10": [4.4, 4.4, 4.3], "rev-vdW-DF2": [4.4, 4.4, 4.3], "optB88-vdW": [4.4, 4.4, 4.3], "spread": [0.0, 0.0, 0.0]}, "other_reactions": [{"equation": "AlH₃(NMe₃) → AlH₂(NMe₃)* + H*", "r²SCAN+rVV10": {"top_eV": -0.66, "reaction_energy_eV": -1.22}, "notes_on_the_results": {"doubts": ["At 250 °C its product mostly falls back."]}}], "notes_on_the_results": {"doubts": ["The program warned of the electronic state or energy of the bound molecule (density in vacuum)."]}}, "SiO₂": {"cell": "1.45 nm², 101 atoms before the gas, 1×1 k-points and 540 eV", "whole_molecule": {"held_by": "2 dihydrogen bonds between its H and the face's H", "shortest_distances_Å": {"its H to the face's H": 1.48}, "bader_charge_of_the_bound_molecule_e": 0.13, "binding_energy_eV": {"r²SCAN+rVV10": -1.17, "rev-vdW-DF2": -1.14, "optB88-vdW": -1.37, "HSE06-D3(BJ)": -1.29, "ωB97M-V": -1.14, "spread": "0.23 eV (20%)"}, "vibrations": "calculated", "desorption": {"log10_prefactor_per_second_at_250_C": 16.8, "log10_rate_constant_per_second": {"r²SCAN+rVV10": [4.4, 6.8, 8.4], "rev-vdW-DF2": [4.8, 7.1, 8.6], "optB88-vdW": [2.0, 4.9, 6.8], "HSE06-D3(BJ)": [3.0, 5.7, 7.4], "ωB97M-V": [4.8, 7.1, 8.6], "spread": [2.8, 2.2, 1.8]}}}, "fastest_reaction_by_r²SCAN+rVV10_at_250_C": {"equation": "O–H* + AlH₃(NMe₃) → O–AlH₂(NMe₃)* + H₂", "sort": "exchange of its H with the face's O–H", "lengths_at_its_top_Å": {"O–H, parting": 1.19, "Al–H, parting": 1.77, "H–H, forming": 1.06, "Al–O, forming": 2.05}, "barrier_eV": {"r²SCAN+rVV10": 0.42, "rev-vdW-DF2": 0.45, "optB88-vdW": 0.47, "HSE06-D3(BJ)": 0.52, "ωB97M-V": 0.57, "spread": "0.15 eV (36%)"}, "top_eV": {"r²SCAN+rVV10": -0.75, "rev-vdW-DF2": -0.7, "optB88-vdW": -0.9, "HSE06-D3(BJ)": -0.76, "ωB97M-V": -0.58, "spread": "0.32 eV (43%)"}, "reaction_energy_with_the_by_product_in_the_gas_eV": {"r²SCAN+rVV10": -2.27, "rev-vdW-DF2": -2.23, "optB88-vdW": -2.45, "HSE06-D3(BJ)": -2.25, "ωB97M-V": -2.21, "spread": "0.24 eV (11%)"}, "desorption_barrier_of_the_by_product_eV": {"r²SCAN+rVV10": 0.07, "rev-vdW-DF2": 0.07, "optB88-vdW": 0.1, "HSE06-D3(BJ)": 0.09, "ωB97M-V": 0.08, "spread": "0.03 eV"}, "vibrations": "calculated", "log10_prefactor_per_second_at_250_C": 11.8}, "log10_rate_of_the_fastest_reaction_per_site_per_second": {"r²SCAN+rVV10": [4.4, 4.4, 4.3], "rev-vdW-DF2": [4.4, 4.4, 4.2], "optB88-vdW": [4.4, 4.4, 4.3], "HSE06-D3(BJ)": [4.4, 4.4, 4.3], "ωB97M-V": [4.4, 4.2, 3.6], "spread": [0.0, 0.2, 0.7]}, "other_reactions": [{"equation": "AlH₃(NMe₃) → AlH₃* + NMe₃", "doubts": ["Some of these results are doubtful; see the notes after them."], "r²SCAN+rVV10": {"top_eV": -0.24, "reaction_energy_with_the_by_product_in_the_gas_eV": 0.27}, "notes_on_the_results": {"doubts": ["Its saddle is very loose, or another motion's."]}}]}}, "co_reactant_on_the_clean_surface": {"TiN(100)": {"cell": "1.16 nm², 104 atoms before the gas, 3×3 k-points and 510 eV", "whole_molecule": {"held_by": "no bond or hydrogen bond, going by distances", "shortest_distances_Å": {"its H to the face's Ti": 2.24}, "bader_charge_of_the_bound_molecule_e": -0.02, "binding_energy_eV": {"r²SCAN+rVV10": -0.18, "rev-vdW-DF2": -0.12, "optB88-vdW": -0.13, "spread": "0.06 eV (33%)"}, "vibrations": "calculated", "desorption": {"log10_rate_constant_per_second": {"r²SCAN+rVV10": ["at once", "at once", "at once"], "rev-vdW-DF2": ["at once", "at once", "at once"], "optB88-vdW": ["at once", "at once", "at once"]}}}, "fastest_reaction_by_r²SCAN+rVV10_at_250_C": {"equation": "H₂ → H* + H*, on the face's metal atoms", "doubts": ["Some of these results are doubtful; see the notes after them."], "sort": "scission of its H–H bond on the face's metal atoms", "lengths_at_its_top_Å": {"H–H, parting": 1.4}, "bader_charge_of_the_gas's_atoms_at_its_end_e": -1.01, "barrier_eV": {"r²SCAN+rVV10": 1.18, "rev-vdW-DF2": 1.27, "optB88-vdW": 1.26, "spread": "0.09 eV (8%)"}, "top_eV": {"r²SCAN+rVV10": 1.01, "rev-vdW-DF2": 1.16, "optB88-vdW": 1.13, "spread": "0.15 eV (15%)"}, "reaction_energy_eV": {"r²SCAN+rVV10": 0.34, "rev-vdW-DF2": 0.64, "optB88-vdW": 0.52, "spread": "0.30 eV (88%)"}, "vibrations": "calculated", "log10_prefactor_per_second_at_250_C": 12.2, "notes_on_the_results": {"doubts": ["By r²SCAN+rVV10 at 250 °C its H could return within a second, so its rate holds only if that H is carried off."]}}, "log10_rate_of_the_fastest_reaction_per_site_per_second": {"r²SCAN+rVV10": [-7.3, -5.1, -3.6], "rev-vdW-DF2": [-9.1, -6.6, -4.8], "optB88-vdW": [-8.8, -6.3, -4.6], "spread": [1.8, 1.5, 1.2]}, "other_reactions": [{"equation": "H₂ → H* + H*, with one H going to the face's N", "r²SCAN+rVV10": {"top_eV": 0.68, "reaction_energy_eV": 0.59}, "notes_on_the_results": {"doubts": ["At 250 °C its product mostly falls back."]}}]}}, "comparison": {"about": "These are calculated steps on ideal slabs, and no forecast of whether or where a film grows, even where the methods agree. A rule that we built on such steps called 22 of 50 published cases of selective deposition rightly (44%), where always saying “no selectivity” gets 25. What follows comes from the same states as the rates above. The precursor's uptake is how often an empty site gains it for at least a second. Where the bound molecule stays that long, every collision is assumed to count, less any that a calculated saddle before that state turns back. Otherwise it's the collisions times the chance of its likeliest reaction that leaves its central atom there. It has a range where a product can fall back or carry that atom off, or where the whole molecule, if it ignored its neighbours, would fill most sites but leaves within a second, as the further step that uses that state up takes a second or no time. Where r²SCAN+rVV10 has a by-product leave within that second, its calculated exit is the further step, and gives no range.", "log10_of_the_precursor's_uptake_on_TiN(100)_over_that_on_SiO₂": {"r²SCAN+rVV10": [0.0, 0.0, 0.1], "rev-vdW-DF2": [0.0, 0.0, 0.2], "optB88-vdW": [0.0, 0.0, 0.0], "spread": [0.0, 0.0, 0.2]}, "at_250_C": "By r²SCAN+rVV10, on TiN(100) the precursor binds by 2.1 eV and stays, and is assumed to be taken up at every collision, which is an upper limit, as any barrier on its way in is left out. On SiO₂ the precursor is taken up by reacting (O–H* + AlH₃(NMe₃) → O–AlH₂(NMe₃)* + H₂), at about 10^4 s⁻¹. Its calculated uptake is within tenfold on the two by all 3 methods. It's over 1 s⁻¹ on both by all 3 methods."}}